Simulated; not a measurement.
{"formula": "La3BiS6", "space_group": "Cmc2_1", "property": "band gap under pressure", "method": {"name": "r²SCAN+rVV10, from cells of slightly less and more volume with the shape and atoms relaxed, at 0 K", "program": "dft", "known_error": "In our tests of r²SCAN on nine mostly stiff crystals without moments, the gap's dE/d ln V was on average 1.0 eV from the measured one and its dE/dP 7 meV per GPa, though a soft crystal's error per GPa can be many times that."}, "notes": ["The slopes leave out spin–orbit coupling, which can change them.", "The remaining notes are on the crystal's structure and ground state.", "Without spin–orbit coupling, the gap in r²SCAN+rVV10 of a compound of Pb, Bi or Po can be far wider than the real one, as it is in PbTe and Bi₂Te₃.", "With spin–orbit coupling a gap in r²SCAN+rVV10 is usually too narrow, so it needn't be nearer the real one than the gap without."], "caution": "Some of these results are doubtful; see the notes after them.", "values": {"gap_slope_with_pressure_meV_per_GPa": -54.4, "gap_slope_with_log_volume_eV": 3.1, "least_direct_gap_slope_with_log_volume_eV": 1.58, "hydrostatic_bulk_modulus_GPa": 57.0}, "structure": {"cell": {"a": 11.086, "b": 13.918, "c": 7.073}, "sites": [["La", "4a", 0, 0.0988, 0], ["La", "8b", 0.1869, 0.3978, 0.0855], ["Bi", "4a", 0, 0.3251, 0.6048], ["S", "4a", 0, 0.2694, 0.2336], ["S", "4a", 0, 0.4898, 0.8444], ["S", "8b", 0.1662, 0.2376, 0.798], ["S", "8b", 0.164, 0.0259, 0.2904]], "relaxed_in": "r²SCAN+rVV10", "starting_structure": "a guess, made by putting other elements into a known structure and scaling its cell"}, "ground_state": {"method": "r²SCAN+rVV10", "program": "dft", "energy_above_hull_meV_per_atom": 52, "band_gap_eV": 1.8, "band_gap_with_spin_orbit_eV": 1.59, "magnetic_order": "none"}, "notes_on_the_results": {"notes": ["With 2% less and more volume (steps of 0.02 in ln V), and the shape and atoms relaxed, the pressure changes by +1.19 and −1.09 GPa, which is a bulk modulus of 57.0 GPa. Each 1% of volume changes a by 0.35%, b by 0.34% and c by 0.31%.", "The r²SCAN+rVV10 gap changes by −61 meV when squeezed and by +63 meV when stretched, so dE/d ln V is 3.10 eV and dE/dP is −54.4 meV per GPa.", "The least direct gap changes by −33 meV when squeezed and by +30 meV when stretched, so its dE/d ln V is 1.58 eV and its dE/dP is −27.7 meV per GPa.", "Its elastic constants didn't settle whether the structure is mechanically stable, and these results are for it with its symmetry kept."]}, "run_times": {"this_property": ["r²SCAN+rVV10 relaxation in a fixed cell, 6 runs (20 atoms, 90 k-points): from 19 s (1 step) to 66 s (5 steps) on 16 vCPUs, summing to 4.6 min.", "r²SCAN+rVV10 single point with band energies, 3 runs (20 atoms, 16 k-points, bands at 33 k-points): 13 to 33 s each on 16 vCPUs, summing to 64 s.", "Together these used 91 vCPU-minutes."]}}